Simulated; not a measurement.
{"formula": "V4WMn", "space_group": "P2/m", "property": "Bader charges", "method": {"name": "r²SCAN, with Bader's analysis of the density", "program": "our DFT code", "known_error": "In our tests on over 100 crystals, our DFT code's and VASP's mean charges of an element differed by 0.01 e in the median, and by about 0.3 e at most, in perchlorates, where our DFT code's match a calculation with all the electrons."}, "notes": ["Sites are numbered by element in the order of the structure's list, and are given only where an element's atoms differ by 0.05 e or more.", "A Bader charge is not an oxidation state: in a salt it's usually smaller, and in an alloy it also counts how the atoms share the space.", "Our own script averages the atoms' charges, and gives any maximum of the density on a bond between two like atoms of a non-metal or metalloid to those atoms.", "Electrons between the atoms, as in an electride, count as an atom's unless the density has a maximum there.", "The values leave out spin–orbit coupling.", "The remaining notes are on the crystal's structure and ground state.", "r²SCAN can give a metal moments that are too large, or that the real one lacks, and can choose the wrong order."], "values": {"mean_charges_e": {"V": 0.44, "W": -1.05, "Mn": -0.71}, "charges_of_unlike_sites_e": {"V1": 0.41, "V2": 0.48}, "mean_basin_volumes_Å3": {"V": 11.7, "W": 19.4, "Mn": 15.3}}, "structure": {"cell": {"a": 2.656, "b": 4.169, "c": 7.369, "beta": 89.26}, "sites": [["V", "2m", 0.3351, 0, 0.3387], ["V", "2n", 0.3322, 0.5, 0.8284], ["W", "1a", 0, 0, 0], ["Mn", "1f", 0, 0.5, 0.5]], "relaxed_in": "r²SCAN", "starting_structure": "a calculated one from the Alexandria database"}, "ground_state": {"method": "r²SCAN", "program": "our DFT code", "energy_above_hull_meV_per_atom": 44, "magnetic_order": "antiferromagnetic"}, "run_times": {"this_property": ["Our DFT code, r²SCAN single point with Bader charges (12 atoms, 560 k-points, spin-polarised): 97 s on 16 vCPUs (AMD EPYC)."]}}